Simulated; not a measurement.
{"formula": "Sc2NbCo2", "space_group": "Immm", "property": "plasma frequency and Fermi velocity", "method": {"name": "r²SCAN", "program": "The DFT code and BoltzTraP2 26.3.1", "known_error": "In our tests on 28 metals, its plasma frequencies missed the measured ones by 13% in the median and were mostly too high, most of all in the magnets Fe and FeSn, at 1.7 and 2.6 times the measured."}, "notes": ["BoltzTraP2 interpolated the bands from 2613 irreducible k-points. The sums over the Fermi surface are at 300 K, without spin–orbit coupling. The plasma frequency is Drude's, unscreened. All electrons are taken to have one mean free path λ, which isn't calculated. Correlations that make electrons heavier are left out.", "These are the figures of the magnetic order that is given, and can change much with that order.", "The remaining notes are on the crystal's structure and ground state.", "r²SCAN puts the magnetic metals Cr, Fe and Co too low in energy beside many of their compounds, so one that has been made can seem unstable, most of all where that element is among its competing phases."], "caution": "The crystal's structure or ground state is in some doubt; see the notes after the results.", "structure": {"cell": {"a": 3.828, "b": 5.221, "c": 8.44}, "sites": [["Sc", "4i", 0, 0, 0.294], ["Nb", "2b", 0, 0.5, 0.5], ["Co", "4g", 0, 0.2852, 0]], "relaxed_in": "r²SCAN", "starting_structure": "a calculated one from the Alexandria database"}, "values": {"plasma_frequency_eV": 3.16, "rms_fermi_velocity_1e5_m_per_s": 3.04, "resistivity_times_mean_free_path_1e-16_ohm_m2": 17.2, "lowest_plasma_frequency_eV": 1.86, "highest_plasma_frequency_eV": 4.33, "resistivity_times_mean_free_path_along_best_axis_1e-16_ohm_m2": 10.2, "resistivity_times_mean_free_path_along_worst_axis_1e-16_ohm_m2": 36.5}, "ground_state": {"method": "r²SCAN", "program": "dft", "energy_above_hull_meV_per_atom": 125, "magnetic_order": "antiferromagnetic", "kind_of_order_is_decided_in_this_method": false}, "notes_on_the_results": {"notes": ["The plasma frequency is 4.33 eV along b, 2.77 along a and 1.86 along c, with a root mean square of 3.16. On their own k-mesh, these sums have 0.70 states per eV and atom at the Fermi level.", "The resistivity times λ is 10.2 × 10⁻¹⁶ Ω m² along b, 20.6 along a and 36.5 along c, with a harmonic mean of 17.2.", "The remaining notes are on the crystal's structure and ground state.", "The magnetic order is undecided, since the lowest states are too close to rank with confidence. DFT often gives a metal weak moments that the real one lacks, so this one's may not be real."]}, "run_times": {"this_property": ["r²SCAN single point with band energies, 12 runs (10 atoms, 540 k-points, spin-polarised): from 29 s (bands at 522 k-points) to 56 s (bands at 523 k-points) on 16 vCPUs (AMD EPYC), summing to 8.4 min.", "BoltzTraP2, band interpolation and Boltzmann transport, 4 runs (10 atoms, 18 bands): from 5 s (128 irreducible k-points) to 37 s (2,613 irreducible k-points) on 4 vCPUs (AMD EPYC), summing to 59 s.", "Together these used 2.3 vCPU-hours."]}}